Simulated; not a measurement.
{"film": "hydrogenated amorphous carbon (a-C:H) with 36% H", "gas": "H₂", "method": "Plane-wave PAW DFT in VASP 6.6.1, at Γ, in fixed periodic cells with one neutral molecule or atom of the gas. The learned potential PET-MAD-S 1.6, with D3, proposed the sites and paths, and chose the optimiser's steps. Any structure here was then relaxed on r²SCAN+rVV10's own forces, with a cutoff of 400 eV and VASP's standard PAW datasets for most non-metals. Those settings also gave the vibrations, and leave multiple bonds such as N₂'s about 1% too long. Energies are single points at those structures, with more accurate datasets and a cutoff of 600 eV, in r²SCAN+rVV10, rev-vdW-DF2, PBE0-D3(BJ) and r²SCAN. The last lacks long-range dispersion, and any of them may prefer another site or path than the first's. Spin is assumed to be absent. Energies have no zero-point or thermal term, unless they say so.", "cells": "The film is modelled by 5 periodic cells, with no surface, which were chosen from 12 for a low energy and a wide gap. Each was built from chosen groups, with no dangling bond, by Wooten, Winer and Weaire's bond switching on our own rough springs, at a chosen 1.75 g/cm³, so its chemistry is assumed, and a deposited film has more defects. The learned potential PET-MAD-S 1.6 then relaxed each, with or without a brief anneal, and kept whichever of 20 or more local disturbances lowered it, and r²SCAN+rVV10 relaxed it to zero stress. This case tried 5 of them, with their atoms relaxed again in VASP.", "check_against_measurements": "This case is in the looser set, which missed. r²SCAN+rVV10's medians, with zero-point energy, were compared with measurements by marks that were set beforehand. Plain, melt-quenched amorphous SiO₂ passes, against silica glass. For He, Ne, H₂, O₂, Ar and N₂ the barriers to diffusion are off by 0.11 eV (14%) on average, and the permeabilities, at 200 to 1,000 °C, by a factor of 5. With Kr too, the permeabilities' activation energies are off by 0.16 eV (19%). Ar's barriers are too high, and O₂'s and N₂'s too low. SiO₂ of ordinary density that was built by bond switching is too open: its permeabilities are about 30 times too high, and their activation energies just miss their mark of 25%. A looser set of four barriers to diffusion, whose real films may differ from these cells, is off by 44%, and misses its mark of 35%. He's in amorphous ZrSiO₄ is within 1%, and water's is too low by under 10% in SiO₂ and by about a quarter in porous SiCOH, but H₂'s in hydrogenated carbon is six times too high. Against membranes that probably have pores or defects, with no mark, the activation energies of He and H₂ in SiC:H are six to eight times too high, and in the most methylated SiCOH, He's is about 20% too high and CO₂'s a third of the measured one. So a deposited film may pass a gas far more easily than these cells do.", "known_errors": "These are of the barrier to permeation in r²SCAN+rVV10, with percentages of the values' mean size. A case's cells scatter by 0.42 eV (37%) on average, as a standard deviation, so a median of five is itself rough. In cells of 22 films, nearly all of light elements, eight k-points or single points in a second code (our DFT code) each moved it by under 0.01 eV (under 1%) on average. Relaxing at the final settings moved it by 0.02 eV (1%), mostly through one cell that fell by a fifth. In the learned potential, eight copies of the cell with one molecule lowered it by 0.04 eV (3%) on average, and by up to 0.12 eV, in the 20 that converged. A harder search from another seed gave the same value, to 0.03 eV, in 24 of 28 cells, a lower one in two, a higher one in one, and no path in one. ", "film_alone": {"atoms_in_a_cell": {"C": 96, "H": 54}, "density_g_per_cm3": 1.79, "median_gap_at_Γ_eV": {"r²SCAN+rVV10": 2.04, "rev-vdW-DF2": 1.89, "PBE0-D3(BJ)": 3.52, "r²SCAN": 2.05}}, "definitions": "A cell's path is the lowest that was found on which the gas can go on without end, in any one direction, through the periodic film. A window is a narrow place between two voids, and a top is a maximum of the energy along a path. The barrier to permeation is the highest top's energy minus the free gas's, and is negative where the whole path lies below that. The barrier to diffusion is that top's energy minus the cell's lowest site's, for a gas that has come to equilibrium among the sites. The gas has to stay whole, with no new covalent bond, though it may bind to a metal's ion, and H₂O, NH₃, HF and H₂ to any cation. Nothing here includes pinholes, cracks, grain boundaries, pores wider than a cell or transport after a reaction, any of which can carry far more in a real film. The potential searched the windows, dropping any hop in which the gas reacts, and it alone shows that a path joins up. DFT converged those of its tops that could be the highest, and their rivals, and then relaxed to both sides of the highest. A ring is a loop of the film's bonds at that top. The gas is followed in straight lines from the top to the minima on both sides, and may cross the smallest ring well before or after the top, which counts only if that ring is still whole. A larger ring is also named if one was found around the gas at the top. A top's lowest vibration is taken for the one along the path, and is left out. The gas's vibrations are harmonic, with the film held. One whose force constant is negative or under 0.05 eV/Å² is listed as soft, and is raised to that wherever it's used. The film's strain energy is that of its atoms as they stand, with the gas taken away, minus the relaxed film's. Two of the film's atoms count as bonded up to 0.33 Å beyond their covalent radii's sum, but not a metal to a metal, Si or Ge, nor two cations that only share an edge. A bond is listed as broken or made only if their distance also changes by more than 0.5 Å.", "cells_with_a_value": 5, "median_barrier_to_permeation_eV": {"r²SCAN+rVV10": 0.62, "rev-vdW-DF2": 0.67, "PBE0-D3(BJ)": 0.53, "r²SCAN": 0.72}, "methods_with_dispersion_agree_on_that": {"on_the_sign": true, "spread_eV": 0.14, "as_a_percent_of_r²SCAN+rVV10's": 23}, "median_barrier_to_diffusion_eV": {"r²SCAN+rVV10": 0.77, "rev-vdW-DF2": 0.81, "PBE0-D3(BJ)": 0.68, "r²SCAN": 0.76}, "r²SCAN+rVV10's_medians_with_the_gas's_zero-point_energy_eV": {"permeation": 0.75, "diffusion": 0.84}, "rough_permeability": {"about": "By transition-state theory at each cell's highest top alone: (kT/h) × (q_top/q_gas) × exp(−E/kT) × L²/(3V) ÷ RT. E is the barrier to permeation with no zero-point energy, L the path's repeat and V the cell's volume. q_top is the partition function of the gas's vibrations there, less the lowest, and q_gas the free ideal gas's in a unit volume, both from the bottoms of their wells. Every method takes r²SCAN+rVV10's vibrations. For a dilute gas, the flux through a film is this times the difference in pressure, divided by the thickness. It leaves out other paths and tops, tunnelling, the film's own motion and any change in the film on heating. It's therefore uncertain by a power of ten at best, and by many where the barrier is high, the film is cold or the cells differ.", "median_log10_of_mol_per_m_s_Pa": {"25 °C": {"r²SCAN+rVV10": -25.3, "rev-vdW-DF2": -26.4, "PBE0-D3(BJ)": -23.7, "r²SCAN": -27.0}, "200 °C": {"r²SCAN+rVV10": -20.9, "rev-vdW-DF2": -21.5, "PBE0-D3(BJ)": -19.9, "r²SCAN": -21.9}, "400 °C": {"r²SCAN+rVV10": -18.6, "rev-vdW-DF2": -19.1, "PBE0-D3(BJ)": -17.9, "r²SCAN": -19.3}}, "r²SCAN+rVV10's_in_each_cell": {"25 °C": [-25.3, -19.6, -28.0, -27.3, -24.9], "200 °C": [-20.9, -16.9, -22.5, -22.2, -20.4], "400 °C": [-18.6, -15.5, -19.7, -19.5, -18.2]}}, "by_cell": {"cell 1": {"search": "The potential tried 72 windows and relaxed 27 hops among 21 sites, in 19,865 force calls. The path repeats after 10.4 Å. DFT was run at 2 of its 6 tops, and at 0 of rival paths.", "highest_top": {"energy_above_the_free_gas_eV": {"r²SCAN+rVV10": 0.61, "rev-vdW-DF2": 0.67, "PBE0-D3(BJ)": 0.51, "r²SCAN": 0.71}, "r²SCAN+rVV10": {"it_is": "a converged saddle", "zero-point_energy_above_the_free_gas's_eV": 0.14, "gas's_wavenumbers_per_cm": [390, 460, 610, 790, 4420], "gas's_bonds_Å": [0.74], "nearest_contacts_Å": "H···H 1.77, H···H 1.81, H···H 1.84, H···H 1.88, H···H 1.90, H···H 2.00", "gas's_Bader_charge": 0.0, "from_its_centre_to_the_untouched_film's_nearest_atom_Å": 1.69, "film's_largest_move_Å": "H 0.20", "film's_strain_energy_eV": 0.09, "film's_bonds_changed": "none", "gas's_atoms_from_its_centre_Å": "H -0.12 0.27 -0.23; H 0.12 -0.27 0.23", "film's_atoms_within_4_Å_of_that_centre": "H 1.67 0.45 -0.46; H -1.41 -0.07 1.11; H -0.69 -1.63 -0.72; H -0.58 1.54 1.12; H -0.09 -0.28 -2.03; H 0.82 1.02 1.59; H -2.11 1.58 -0.43; C 2.19 1.08 -1.18; C -1.65 -0.38 2.12; C -1.22 -2.48 -0.30; C 0.26 0.30 -2.88; C -1.29 2.27 1.44; H 2.06 2.12 -0.82; C -0.98 -2.66 1.19; H -2.81 -1.14 -0.70; C 1.15 1.66 2.41; C 1.59 0.97 -2.56; C -1.30 -1.85 2.22; C -2.30 2.36 0.32; H 2.90 0.83 1.49; H -1.08 1.93 -2.54; H 1.34 3.05 0.85; C -1.13 0.66 3.21; C -2.69 -2.22 -0.61; H 3.35 -1.20 -0.02; C -0.86 1.23 -3.36; H 0.43 -3.50 -1.18; H 0.45 -0.43 -3.69; C 0.32 1.05 3.58; C 0.95 3.13 1.88; H 0.83 0.08 3.70; C 2.65 1.33 2.43; C -1.94 1.88 2.73; C 3.69 0.70 -1.07; C -0.63 -3.75 -0.97; C -3.17 -0.10 2.33; C -0.54 3.55 1.71"}}, "barrier_to_diffusion_eV": {"r²SCAN+rVV10": 0.72, "rev-vdW-DF2": 0.77, "PBE0-D3(BJ)": 0.64, "r²SCAN": 0.71}, "the_step_across_that_top_in_r²SCAN+rVV10": {"gas's_move_Å": 3.4, "film's_largest_move_Å": 0.5, "smallest_ring_found_that_the_gas_passes_through": "our search found none, but can miss a large one", "top_above_the_minima_on_its_two_sides,_at_the_relaxations'_settings_eV": [0.18, 0.64]}}, "cell 2": {"search": "The potential tried 73 windows and relaxed 30 hops among 19 sites, in 28,924 force calls. The path repeats after 18.3 Å. DFT was run at 3 of its 8 tops, and at 3 of rival paths.", "highest_top": {"energy_above_the_free_gas_eV": {"r²SCAN+rVV10": 0.34, "rev-vdW-DF2": 0.38, "PBE0-D3(BJ)": 0.28, "r²SCAN": 0.44}, "r²SCAN+rVV10": {"it_is": "a converged saddle", "zero-point_energy_above_the_free_gas's_eV": 0.11, "gas's_wavenumbers_per_cm": [190, 350, 490, 680, 4410], "gas's_bonds_Å": [0.74], "nearest_contacts_Å": "H···H 1.81, H···H 1.88, H···H 1.89, H···H 2.07, H···H 2.08, H···H 2.22", "gas's_Bader_charge": 0.0, "from_its_centre_to_the_untouched_film's_nearest_atom_Å": 1.87, "film's_largest_move_Å": "H 0.13", "film's_strain_energy_eV": 0.04, "film's_bonds_changed": "none", "gas's_atoms_from_its_centre_Å": "H 0.30 0.07 0.20; H -0.30 -0.07 -0.20", "film's_atoms_within_4_Å_of_that_centre": "H 1.00 -1.58 0.51; H 0.50 1.83 -0.46; H -1.25 0.69 1.47; H -0.61 -1.63 -1.22; H -0.23 0.38 -2.23; H -1.81 1.55 -0.44; H -0.30 -0.28 2.57; C 0.02 2.32 -1.31; C 0.96 -2.54 -0.01; C -1.02 0.54 2.52; C -0.01 -2.54 -1.17; C 0.22 1.32 -2.58; C -1.46 2.48 -0.92; H -0.83 -2.18 1.98; H 0.47 2.10 2.37; H 1.14 -1.17 -2.77; H 0.52 -2.61 -2.12; H -2.15 0.74 -2.74; C -0.37 1.83 3.03; H 3.26 -0.62 -1.30; H -1.51 3.26 -0.16; H 3.48 0.98 0.21; C 1.54 0.84 -3.23; C -0.18 -3.03 2.23; C 2.38 -2.95 -0.41; C 1.77 -0.49 -3.34; C 0.49 -3.65 0.99; H -2.64 -2.52 -1.29; H 1.77 3.15 -1.42; H -2.46 -3.00 0.42; H 2.42 1.31 2.79; C -0.91 -3.73 -0.99"}}, "barrier_to_diffusion_eV": {"r²SCAN+rVV10": 0.5, "rev-vdW-DF2": 0.55, "PBE0-D3(BJ)": 0.44, "r²SCAN": 0.49}, "the_step_across_that_top_in_r²SCAN+rVV10": {"gas's_move_Å": 4.4, "film's_largest_move_Å": 0.2, "smallest_ring_found_that_the_gas_passes_through": "our search found none, but can miss a large one", "top_above_the_minima_on_its_two_sides,_at_the_relaxations'_settings_eV": [0.34, 0.29]}}, "cell 3": {"search": "The potential tried 71 windows and relaxed 12 hops among 25 sites, in 13,753 force calls. The path repeats after 10.3 Å. DFT was run at 1 of its 5 tops, and at 1 of rival paths.", "highest_top": {"energy_above_the_free_gas_eV": {"r²SCAN+rVV10": 0.77, "rev-vdW-DF2": 0.81, "PBE0-D3(BJ)": 0.69, "r²SCAN": 0.87}, "r²SCAN+rVV10": {"it_is": "a converged saddle", "zero-point_energy_above_the_free_gas's_eV": 0.14, "gas's_wavenumbers_per_cm": [210, 570, 610, 900, 4380], "gas's_bonds_Å": [0.74], "nearest_contacts_Å": "H···H 1.68, H···H 1.78, H···H 1.79, H···H 1.86, H···C 2.07, H···C 2.38", "gas's_Bader_charge": -0.02, "from_its_centre_to_the_untouched_film's_nearest_atom_Å": 1.43, "film's_largest_move_Å": "H 0.48", "film's_strain_energy_eV": 0.15, "film's_bonds_changed": "none", "gas's_atoms_from_its_centre_Å": "H 0.20 0.16 -0.27; H -0.20 -0.16 0.27", "film's_atoms_within_4_Å_of_that_centre": "H 1.32 -1.20 -0.48; H -0.74 1.17 1.32; H -0.79 -1.73 0.43; H 0.06 -0.74 2.01; C 0.04 1.80 -1.53; C -0.98 2.10 0.84; C -0.80 2.32 -0.47; C 1.02 -2.25 -0.53; C -0.12 -2.59 0.44; C -0.11 0.99 -2.58; H -2.03 0.39 -1.95; H -0.41 -1.98 -2.12; C 0.60 -1.51 2.57; C -1.37 0.21 -2.80; H -1.12 0.60 2.91; H -1.23 -0.87 -2.86; C 0.39 -2.67 -1.85; C 0.17 -2.86 1.91; H 2.63 -1.37 1.76; H 1.92 -2.85 -0.37; H 2.02 2.56 -1.20; C 1.10 2.85 -1.73; H 2.13 -0.08 2.81; C 2.06 -1.16 2.67; H -1.91 -2.34 1.94; H 1.90 0.69 -3.10; H 0.81 3.14 2.08; C -0.97 -3.78 -0.14; C 1.07 1.27 -3.55; C -1.32 3.32 1.64; H -1.97 -3.41 -0.40; H 1.72 3.52 0.60; C -0.96 3.78 -0.86"}}, "barrier_to_diffusion_eV": {"r²SCAN+rVV10": 0.9, "rev-vdW-DF2": 0.97, "PBE0-D3(BJ)": 0.83, "r²SCAN": 0.9}, "the_step_across_that_top_in_r²SCAN+rVV10": {"gas's_move_Å": 7.0, "film's_largest_move_Å": 0.1, "smallest_ring_found_that_the_gas_passes_through": "C₂₆", "top_above_the_minima_on_its_two_sides,_at_the_relaxations'_settings_eV": [0.91, 0.8]}}, "cell 4": {"search": "The potential tried 72 windows and relaxed 29 hops among 19 sites, in 24,634 force calls. The path repeats after 10.6 Å. DFT was run at 1 of its 4 tops, and at 2 of rival paths.", "highest_top": {"energy_above_the_free_gas_eV": {"r²SCAN+rVV10": 0.72, "rev-vdW-DF2": 0.79, "PBE0-D3(BJ)": 0.62, "r²SCAN": 0.82}, "r²SCAN+rVV10": {"it_is": "a converged saddle", "zero-point_energy_above_the_free_gas's_eV": 0.15, "gas's_wavenumbers_per_cm": [400, 440, 640, 860, 4450], "gas's_bonds_Å": [0.737], "nearest_contacts_Å": "H···H 1.73, H···H 1.78, H···H 1.92, H···H 2.01, H···H 2.03, H···H 2.37", "gas's_Bader_charge": 0.0, "from_its_centre_to_the_untouched_film's_nearest_atom_Å": 1.64, "film's_largest_move_Å": "H 0.15", "film's_strain_energy_eV": 0.11, "film's_bonds_changed": "none", "gas's_atoms_from_its_centre_Å": "H -0.03 0.35 0.10; H 0.03 -0.35 -0.10", "film's_atoms_within_4_Å_of_that_centre": "H 1.33 0.64 -0.93; H 1.11 -0.45 1.32; H -1.86 -0.65 -0.03; H -0.78 0.86 -1.70; H -1.47 0.09 1.50; C -2.12 -0.65 1.03; C -0.02 0.77 -2.48; H 1.77 1.80 0.60; C 1.41 1.09 -1.91; H 0.03 -0.33 -2.62; H -1.43 -1.96 -1.17; C 1.63 -1.11 2.00; H 2.66 -0.64 -0.68; C -0.39 -2.53 1.30; C -0.24 -3.09 0.09; H -1.34 2.39 -1.58; H -1.96 2.12 1.32; C -1.77 -2.01 1.70; H 0.80 3.18 0.12; C 1.81 2.77 0.06; C 0.78 -2.37 2.21; H 2.66 -2.08 0.36; C -1.38 -3.01 -0.85; C 2.87 -0.95 -1.70; H 2.33 -1.88 -1.91; C 2.84 -1.67 1.34; H 0.71 -3.51 -0.24; C 2.45 0.21 -2.61; C 2.20 2.48 -1.44; H -1.75 -1.82 2.78; H 2.24 0.72 2.94; C -3.59 -0.28 1.15; C 1.98 -0.31 3.24; H -2.48 1.19 2.69; C -2.82 1.96 1.98"}}, "barrier_to_diffusion_eV": {"r²SCAN+rVV10": 0.77, "rev-vdW-DF2": 0.81, "PBE0-D3(BJ)": 0.68, "r²SCAN": 0.76}, "the_step_across_that_top_in_r²SCAN+rVV10": {"gas's_move_Å": 3.1, "film's_largest_move_Å": 0.2, "smallest_ring_found_that_the_gas_passes_through": "C₂₃", "top_above_the_minima_on_its_two_sides,_at_the_relaxations'_settings_eV": [0.43, 0.22]}}, "cell 5": {"search": "The potential tried 71 windows and relaxed 17 hops among 35 sites, in 14,898 force calls. The path repeats after 10.6 Å. DFT was run at 1 of its 3 tops, and at 2 of rival paths.", "highest_top": {"energy_above_the_free_gas_eV": {"r²SCAN+rVV10": 0.62, "rev-vdW-DF2": 0.66, "PBE0-D3(BJ)": 0.53, "r²SCAN": 0.72}, "r²SCAN+rVV10": {"it_is": "a converged saddle", "zero-point_energy_above_the_free_gas's_eV": 0.11, "gas's_wavenumbers_per_cm": [260, 340, 390, 810, 4430], "gas's_bonds_Å": [0.739], "nearest_contacts_Å": "H···H 1.82, H···H 1.92, H···H 2.17, H···C 2.29, H···H 2.44, H···C 2.45", "gas's_Bader_charge": -0.01, "from_its_centre_to_the_untouched_film's_nearest_atom_Å": 1.46, "film's_largest_move_Å": "H 0.44", "film's_strain_energy_eV": 0.19, "film's_bonds_changed": "none", "gas's_atoms_from_its_centre_Å": "H -0.23 0.28 -0.05; H 0.23 -0.28 0.05", "film's_atoms_within_4_Å_of_that_centre": "H 1.14 1.05 -0.96; H -0.63 -1.51 -1.15; H -0.34 -0.59 2.12; C -1.05 -1.27 1.67; H 1.82 1.11 1.28; C 0.84 1.93 -1.50; C 1.21 1.92 1.68; C -2.32 -0.85 1.49; C -0.59 -2.56 1.24; H -2.00 1.25 1.71; C -0.44 -2.42 -1.70; C 0.64 3.00 -0.71; C 0.84 3.03 0.80; C -2.71 0.49 2.07; H 1.73 0.85 -3.00; H 0.83 -1.65 3.05; C 0.58 -3.14 1.62; H 2.82 -1.47 1.74; C 1.10 1.75 -2.98; H -3.52 1.02 -0.34; H -1.24 3.43 0.52; H -0.90 2.90 2.10; C -1.47 -3.44 0.41; C 1.01 2.03 3.02; C -0.51 3.54 1.31; H 2.96 0.29 2.39; C -0.24 -2.30 -3.04; C -3.29 -1.81 0.98; C -0.65 -3.74 -0.94"}}, "barrier_to_diffusion_eV": {"r²SCAN+rVV10": 0.78, "rev-vdW-DF2": 0.85, "PBE0-D3(BJ)": 0.71, "r²SCAN": 0.78}, "the_step_across_that_top_in_r²SCAN+rVV10": {"gas's_move_Å": 5.1, "film's_largest_move_Å": 0.1, "smallest_ring_found_that_the_gas_passes_through": "C₂₁", "top_above_the_minima_on_its_two_sides,_at_the_relaxations'_settings_eV": [0.63, 0.79]}}}, "run_times": ["r²SCAN+rVV10 relaxation and vibrations of the free gas, in VASP (2 atoms): 198 s on 16 vCPUs (AMD EPYC).", "single points in r²SCAN+rVV10, then rev-vdW-DF2, then r²SCAN, then PBE0-D3(BJ), in VASP, 16 runs (2 to 152 atoms): 162 to 1,266 s each on 16 vCPUs (AMD EPYC, Intel Xeon).", "r²SCAN+rVV10 relaxation of the film alone, in VASP, 5 runs (150 atoms): 154 to 222 s each on 16 vCPUs (AMD EPYC).", "the search for sites and paths with the learned potential PET-MAD-S 1.6, 5 runs (152 atoms): 2,708 to 7,424 s each on 16 vCPUs (AMD EPYC, Intel Xeon).", "r²SCAN+rVV10 relaxation of the gas at a site, in VASP, 20 runs (152 atoms): 114 to 447 s each on 16 vCPUs (AMD EPYC, Intel Xeon).", "r²SCAN+rVV10 search for the saddle at a top, in VASP, 16 runs (152 atoms): 242 to 1,478 s each on 16 vCPUs (AMD EPYC, Intel Xeon).", "r²SCAN+rVV10 relaxations from both sides of the highest top, in VASP, 5 runs (152 atoms): 724 to 1,047 s each on 16 vCPUs (AMD EPYC).", "single points in r²SCAN+rVV10, in VASP, 10 runs (150 atoms): 152 to 373 s each on 16 vCPUs (AMD EPYC, Intel Xeon).", "r²SCAN+rVV10 vibrations of the gas in the held film, in VASP, 10 runs (152 atoms): 394 to 629 s each on 16 vCPUs (AMD EPYC, Intel Xeon)."]}